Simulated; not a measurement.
{"formula": "Sr2Rh12P7", "space_group": "P-3", "property": "optical response and colour of a metal", "method": {"name": "r²SCAN", "program": "dft", "known_error": "In our tests on 21 metals, its reflectance near 633 nm missed the measured one by 4 percentage points in the median, but by 19 to 28 in copper, TiN and AuAl₂, and in an earlier test by 38 in VN."}, "notes": ["The spectrum is that of independent particles, without local fields or spin–orbit coupling. The free electrons' damping isn't calculated, but taken as 0.1 eV. The transitions between bands are smeared by 0.1 eV, and their lifetimes, which would smooth peaks and dips, are left out.", "A reflectance is a flat surface's at normal incidence, and the colour is that of its mirror reflection in daylight. They and ε are means over polarisations. The film is free-standing and has that mean ε, and the sunlight is AM1.5G. The sphere is far smaller than the wavelength, and a value for a range is a mean over photon energy.", "The lowest plasmon is taken as the first energy at which ε₁ rises through zero with an ε₂ under 2, or under 5 if that zero is sharp. The strongest peak of energy loss can lie far higher. Over 8 eV ε₁ often grazes zero, so the plasmon can be many eV wide, and another zero could have counted. Its energy hasn't been tested against measurement."], "values": {"unscreened_plasma_energy_of_free_electrons_eV": 2.14, "least_unscreened_plasma_energy_over_polarisations_eV": 1.97, "polarisation_of_plasmon_and_onset": "along c", "lowest_plasmon_eV": 18.26, "interband_onset_eV": null, "reflectance_percent": {"450 nm": 52, "550 nm": 51, "633 nm": 54, "650 nm": 54}, "permittivity_at_633_nm": {"ε1": 2.5, "ε2": 23}, "interband_ε2": {"0.5 eV": 48, "0.75 eV": 33, "1 eV": 32, "1.25 eV": 28, "1.5 eV": 27, "2 eV": 22, "3 eV": 13, "5 eV": 6.4}, "colour_CIELAB": {"L*": 77, "a*": 1, "b*": 0, "C*": 1}, "sunlight_absorbed_by_an_opaque_piece_percent": 45, "daylight_through_a_10_nm_film_percent": 22, "width_of_hyperbolic_range_eV": 0.0, "absorption_of_a_small_sphere_in_water_um2_per_um3": {"400 to 700 nm": 14, "700 to 1350 nm": 4.5}, "mean_interband_ε2_from_800_to_2500_nm": 32}, "structure": {"cell": {"a": 9.616, "c": 3.866}, "sites": [["Sr", "2d", "1/3", "2/3", 0.2469], ["Rh", "6g", 0.0602, 0.4415, 0.7487], ["Rh", "6g", 0.1098, 0.2575, 0.2488], ["P", "1a", 0, 0, 0], ["P", "6g", 0.1114, 0.7109, 0.7449]], "relaxed_in": "r²SCAN", "starting_structure": "a calculated one from the Alexandria database"}, "ground_state": {"method": "r²SCAN", "program": "dft", "energy_above_hull_meV_per_atom": 32, "magnetic_order": "none"}, "notes_on_the_results": {"notes": ["The free electrons' plasma energy is 2.14 eV (2.0 across c and 2.5 along c). The plasmon is given for light polarised along c, where the crystal conducts best. That polarisation's ε₁ first rises through zero at 0.66 eV, but with an ε₂ of 34 that is too damped to count as a plasmon. The lowest zero that is sharp, or has little loss, is the plasmon at 18.26 eV.", "For light polarised along c, the ε₂ of the transitions between bands is already over 1 at 0.3 eV, the lowest energy that is looked at, so no onset is given. A clear window, in which it stays under 1 just above the plasmon, is looked for only where the plasmon lies under 5 eV.", "At 633 nm, depending on the polarisation, it reflects 56% across c and 50% along c, a contrast of 6 points.", "The absorption of a small sphere of it in water has no strong, clear peak between 0.5 and 5 eV, but rises to 57 μm² per μm³ by 5 eV. The sphere's plasmon needs ε₁ near −3.5 and a small ε₂.", "From 2.43 eV to 3.80 eV, ε₁ is negative for one polarisation and positive for another, and that is the widest of several such stretches. But to count as hyperbolic it has to be larger in size than ε₂ in both, and no such range is 0.05 eV wide. Within that stretch it comes nearest at 3.05 eV, where ε is −3.3 + 14i across c and 2.8 + 12i along c."]}, "run_times": {"this_property": ["r²SCAN single point with independent-particle optics (21 atoms, 275 k-points, 296 bands, k·p interpolation between the k-points): 1.8 min on 16 vCPUs (AMD EPYC)."]}}